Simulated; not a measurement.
{"formula": "AgGeSbO5", "space_group": "C2/c", "property": "point defect", "of": {"defect": "interstitial H"}, "method": {"name": "HSE06 supercell at one k-point, with the atoms held where r²SCAN left them after a search in PBEsol, and corrected for its size", "program": "VASP 6.6.1, with our DFT code for the band gap and the permittivities, and pydefect 0.10.1 for the correction", "known_error": "Hydrogen's levels were 0.09 eV from measured ones on average in eight semiconductors."}, "notes": ["Charges from +1 to −1 were calculated, in a supercell of 80 atoms whose images lie 10.3 Å apart. There, at one mean-value k-point, away from Γ, VASP relaxed eleven defect structures with PBEsol, and then, with r²SCAN, the best at each charge that the defect held. A relaxation stops, often at its first step in the second functional, once it is predicted to gain under 4 meV more in the first or 8 meV in the second, and that gain is counted. One that runs out of steps may have up to 50 meV left. The size correction (after Kumagai and Oba) uses a static permittivity of 9.2 to 12.0 by axis.", "Only its likeliest places were calculated, so a lower one may have been missed. Only the nearest neighbours are listed, so longer bonds may be left out.", "The remaining notes are on the crystal's structure and ground state.", "r²SCAN puts Cu's and Ag's filled d levels too high, so such a compound's gap is typically 0.8 to 1.5 eV too narrow, and can close."], "caution": "Some of these results are doubtful; see the notes after them.", "structure": {"cell": {"a": 6.84, "b": 8.999, "c": 7.301, "beta": 115.1}, "sites": [["Ag", "4e", 0, 0.3361, 0.25], ["Ge", "4e", 0, 0.6876, 0.25], ["Sb", "4a", 0, 0, 0], ["O", "4e", 0, 0.0754, 0.25], ["O", "8f", 0.1061, 0.2003, 0.6164], ["O", "8f", 0.1964, 0.4319, 0.9195]], "relaxed_in": "r²SCAN", "starting_structure": "a calculated one from the Alexandria database"}, "values": {"host_band_gap_eV": 2.1, "stable_charges": [1, 0], "further_charges_may_be_stable": true, "transition_levels": [{"charges": "+1/0", "above_valence_band_eV": null, "below_conduction_band_eV": null}]}, "ground_state": {"method": "r²SCAN", "program": "our DFT code", "energy_above_hull_meV_per_atom": 17, "magnetic_order": "none"}, "notes_on_the_results": {"notes": ["VASP then ran HSE06 on two of the defect's structures and on the perfect cell, with the atoms held. Those are the states that were stable in r²SCAN or might become so, and the hybrid hasn't tested any other charge. The valence-band top is the perfect cell's highest level, moved by r²SCAN's step from its k-point to the true top, and the gap of 2.1 eV is HSE06's by our DFT code. These values leave out spin–orbit coupling, which narrows the ground state's gap by 0.05 eV.", "As the Fermi level rises through the gap, the defect's charge goes from +1 to 0. (+1/0) isn't settled: at a charge of 0, not every starting structure settled in the search for a distortion that traps its electron. It isn't known whether the defect can turn negative.", "Counting from the valence-band top, the study from r²SCAN's energies, in the same gap, has (+1/0) not settled.", "At a charge of +1, it has 1 O at 0.97 Å.", "In HSE06 some of the charge is in a band at a charge of 0, so that state is left out.", "These further numbers aren't settled. A state at a charge of 0 isn't counted, since some of the charge is in a band. If it is counted, then by HSE06's own states, at +1 and 0, (+1/0) lies 0.40 eV inside the conduction band. The energy of so spread an electron depends on the cell. At its one k-point, the perfect crystal's lowest empty level lies 0.61 eV above the conduction-band bottom, and the electron gains up to 0.13 eV by exchange with itself."]}, "run_times": {"this_property": ["Our DFT code, r²SCAN single point (16 atoms, 48 k-points): 9 s on 4 vCPUs (Intel Xeon).", "Our DFT code, HSE06 single point with band energies (16 atoms, 84 k-points, bands at 2 k-points): 87 s on 16 vCPUs (AMD EPYC).", "Our DFT code, r²SCAN single point with band energies (16 atoms, 100 k-points, bands at 4 k-points): 13 s on 4 vCPUs (Intel Xeon).", "Our DFT code, r²SCAN DFPT Γ-point phonons, permittivity and Born charges with their ground state (16 atoms, 120 k-points, further k-points of its own for the field's response): 1.9 min on 16 vCPUs (AMD EPYC).", "pydefect, finite-size charge corrections, 12 runs: 2 to 3 s each on 4 vCPUs (AMD EPYC), summing to 28 s.", "Its runs, timed or not, include those on the perfect crystal, and the semilocal search for the defect's structures."]}}